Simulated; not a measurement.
{"formula": "Ba2PdF6", "space_group": "Cmce", "property": "Seebeck coefficient against doping and temperature", "of": {"carriers": "electrons"}, "method": {"name": "Boltzmann equation at a constant relaxation time, on r²SCAN's bands with spin–orbit coupling", "program": "The DFT code and BoltzTraP2 26.3.1", "known_error": "In our only tests with gaps over 1 eV in r²SCAN, on three oxides and TiCoSb, whose gaps reach 2.2 eV, it fell short of all 14 measured coefficients, typically by a third. Our checks add no k-points between the lines that a note describes, so a value can occasionally be off by several times what they show, above all where many bands cross near an edge, as in a supercell."}, "notes": ["Each mass is that of one parabolic band with as many electrons and the same conductivity or Seebeck coefficient.", "While one sign of carrier conducts, the coefficient depends on how the relaxation time changes with energy, and not on its length. The second set of values has scattering in proportion to the density of states, which in doped crystals missed measurements by more, nearly always falling short, and sometimes had the wrong sign.", "Doping only moves the Fermi level in the static crystal's bands, which is crude at 10²¹ per cm³. Phonon drag and polarons are left out, and whether the crystal can be so doped or so heated isn't calculated.", "The remaining notes are on the crystal's structure and ground state.", "In our tests on compounds of Rh, Ir, Pd, Pt or Au with oxygen or a halogen, the gap in r²SCAN was typically 30 to 50% narrower than HSE06's, which may itself be too wide."], "caution": "Some of these results are doubtful; see the notes after them.", "values": {"net_doping_per_cm3": [1e+18, 1e+19, 1e+20, 1e+21], "seebeck_coefficient_microvolt_per_K": {"300 K": [-796, -598, -399, -196], "600 K": [-808, -610, -411, -206], "900 K": [-810, -612, -413, -208]}, "seebeck_coefficient_with_scattering_by_density_of_states_microvolt_per_K": {"300 K": [-789, -591, -392, -191], "600 K": [-810, -612, -413, -209], "900 K": [-813, -615, -416, -212]}, "seebeck_coefficient_by_axis_microvolt_per_K": {"a": {"300 K": [null, null, null, null], "600 K": [null, null, null, null], "900 K": [null, null, null, null]}, "b": {"300 K": [-794, -596, -397, -194], "600 K": [-807, -609, -410, -205], "900 K": [-810, -611, -412, -208]}, "c": {"300 K": [-798, -599, -400, -198], "600 K": [-809, -611, -412, -207], "900 K": [-811, -612, -414, -209]}}, "conductivity_over_relaxation_time_1e18_per_ohm_m_s": {"300 K": [0.0011, 0.011, 0.11, 0.98], "600 K": [0.0006, 0.006, 0.06, 0.55], "900 K": [0.00041, 0.0041, 0.041, 0.38]}, "conductivity_over_relaxation_time_by_axis_1e18_per_ohm_m_s": {"a": {"300 K": [null, null, null, null], "600 K": [null, null, null, null], "900 K": [null, null, null, null]}, "b": {"300 K": [0.0016, 0.016, 0.15, 1.4], "600 K": [0.00086, 0.0086, 0.085, 0.79], "900 K": [0.00059, 0.0059, 0.058, 0.54]}, "c": {"300 K": [0.0016, 0.016, 0.16, 1.5], "600 K": [0.00091, 0.0091, 0.09, 0.84], "900 K": [0.00063, 0.0062, 0.062, 0.58]}}, "undoped_seebeck_coefficient_microvolt_per_K": {"900 K": -64}, "undoped_seebeck_coefficient_with_scattering_by_density_of_states_microvolt_per_K": {"900 K": -251}, "undoped_seebeck_coefficient_by_axis_microvolt_per_K": {"a": {"900 K": null}, "b": {"900 K": -14}, "c": {"900 K": -95}}, "undoped_conductivity_over_relaxation_time_1e18_per_ohm_m_s": {"900 K": 5.7e-06}, "undoped_conductivity_over_relaxation_time_by_axis_1e18_per_ohm_m_s": {"a": {"900 K": null}, "b": {"900 K": 8.4e-06}, "c": {"900 K": 8.4e-06}}, "undoped_carriers_of_each_sign_per_cm3": {"900 K": 7200000000000000.0}, "fermi_level_above_the_conduction_band_bottom_eV": {"300 K": [-0.2, -0.15, -0.08, -0.02], "600 K": [-0.44, -0.32, -0.2, -0.08], "900 K": [-0.68, -0.5, -0.32, -0.14]}, "conductivity_mass_in_electron_masses": {"300 K": [26, 26, 26, 29], "600 K": [47, 47, 47, 51], "900 K": [68, 69, 69, 74]}, "seebeck_mass_in_electron_masses": {"300 K": [10, 10, 10, 9.3], "600 K": [5.7, 5.7, 5.7, 5.1], "900 K": [3.9, 3.9, 3.8, 3.4]}, "highest_power_factor_over_relaxation_time_1e10_W_per_m_K2_s": {"300 K": 3.8, "600 K": 2.3, "900 K": 1.6}, "doping_at_that_power_factor_per_cm3": {"300 K": 1e+21, "600 K": 1e+21, "900 K": 1e+21}, "seebeck_coefficient_at_that_power_factor_microvolt_per_K": {"300 K": -196, "600 K": -206, "900 K": -208}, "gap_of_these_bands_eV": 2.15}, "structure": {"cell": {"a": 17.09, "b": 6.199, "c": 6.193}, "sites": [["Ba", "8d", 0.3396, 0, 0], ["Pd", "4a", 0, 0, 0], ["F", "8e", 0.25, 0.244, 0.25], ["F", "16g", 0.0825, 0.1581, 0.8416]], "relaxed_in": "r²SCAN", "starting_structure": "a measured one from the Crystallography Open Database"}, "ground_state": {"method": "r²SCAN", "program": "dft", "energy_above_hull_meV_per_atom": 0, "magnetic_order": "none"}, "notes_on_the_results": {"notes": ["The electrons are so heavy that they may hop rather than move in bands, which the calculation assumes.", "The bands have a gap of 2.15 eV, against a gap of 2.21 eV without spin–orbit coupling.", "Within 0.3 eV of their bottom, the conduction bands have minima at the zone-boundary point k = (0.5, 0.5, 0.5) (one valley, shared by 2 bands). Here k is in the reciprocal axes of the conventional cell. Valleys with a barrier of under 15 meV between them count as one. Where two bands cross, the interpolation can make the crossing look like a valley.", "The sums count the calculated bands' states within 1.2 eV of the band edges, with BoltzTraP2's limit on the Fermi function's argument (fd._FD_XMAX) set to 60. For the second set, our script finds the mean squared velocity at each energy in bins of 0.005 meV, on up to eight randomly shifted k-meshes.", "BoltzTraP2 interpolated the bands from 96 k-points that symmetry leaves distinct, and misses further points near the edges by about 1 meV. The crystal's lattice planes lie up to 8.5 Å apart, so each k-point near a band edge was put on a line of 16 across the zone, at right angles to those planes. As a check, the sums were repeated with lines of half as many, and with a Fourier series that is smoother from one line to the next, each time with other random shifts. That changes the given tables of Seebeck coefficients and conductivities by 3% or less, with a coefficient's size taken as at least 86 μV/K and at most 500. Any that it changes by over 5%, or doesn't give, is null, as is an axis's coefficient wherever its conductivity is. So is any mass or power factor that rests on one, or itself changes by over 10%, or whose best doping isn't settled.", "The undoped values hang on the gap, and the coefficient above all on the assumption that electrons and holes have the same relaxation time. At 900 K they hold only for a perfect crystal, since a real one's defects can outnumber so few carriers. At 300 and 600 K so few carriers cross the gap that they aren't given.", "The values without an axis are for grains of all orientations side by side. It can conduct under 5% as well along a as it does at best, so the coefficient there is of little use.", "The highest power factor is sought among the dopings of 10¹⁷ to 10²¹ per cm³ that give the coefficient the carriers' own sign, and leave the Fermi level within 0.5 eV of the gap. At 300, 600 and 900 K it is still rising at one of those limits."]}, "run_times": {"this_property": ["r²SCAN+SOC single point with band energies, 3 runs (18 atoms, 36 k-points): from 28 s (bands at 27 k-points) to 30 s (bands at 75 k-points) on 16 vCPUs, summing to 88 s.", "BoltzTraP2, band interpolation and Boltzmann transport, 3 runs (18 atoms, 10 bands): from 7 s (54 irreducible k-points) to 10 s (96 irreducible k-points) on 4 vCPUs (AMD EPYC), summing to 27 s.", "BoltzTraP2, band interpolation and search for valleys (18 atoms, 10 bands, 27 irreducible k-points): 2 s on 4 vCPUs (AMD EPYC).", "Together these used 25 vCPU-minutes."]}}